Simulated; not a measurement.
{"formula": "YSc2Zn2", "space_group": "P4/mbm", "property": "Bader charges", "method": {"name": "r²SCAN, with Bader's analysis of the density", "program": "our DFT code", "known_error": "In our tests on over 100 crystals, our DFT code's and VASP's mean charges of an element differed by 0.01 e in the median, and by about 0.3 e at most, in perchlorates, where our DFT code's match a calculation with all the electrons."}, "notes": ["A Bader charge is not an oxidation state: in a salt it's usually smaller, and in an alloy it also counts how the atoms share the space.", "Our own script averages the atoms' charges, and gives any maximum of the density on a bond between two like atoms of a non-metal or metalloid to those atoms.", "Electrons between the atoms, as in an electride, count as an atom's unless the density has a maximum there."], "values": {"mean_charges_e": {"Y": 1.01, "Sc": 1.32, "Zn": -1.83}, "mean_basin_volumes_Å3": {"Y": 21.5, "Sc": 14.2, "Zn": 29.4}}, "structure": {"cell": {"a": 7.858, "c": 3.52}, "sites": [["Y", "2a", 0, 0, 0], ["Sc", "4h", 0.1703, 0.6703, 0.5], ["Zn", "4g", 0.3747, 0.8747, 0]], "relaxed_in": "r²SCAN", "starting_structure": "a calculated one from the Alexandria database"}, "ground_state": {"method": "r²SCAN", "program": "our DFT code", "energy_above_hull_meV_per_atom": 91, "magnetic_order": "none"}, "run_times": {"this_property": ["Our DFT code, r²SCAN single point with Bader charges (10 atoms, 400 k-points): 48 s on 4 vCPUs (Intel Xeon)."]}}